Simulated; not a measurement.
{"formula": "NiPdAs4", "space_group": "P2_1/c", "property": "plasma frequency and Fermi velocity", "method": {"name": "r²SCAN", "program": "The DFT code and BoltzTraP2 26.3.1", "known_error": "In our tests on 28 metals, its plasma frequencies missed the measured ones by 13% in the median and were mostly too high, most of all in the magnets Fe and FeSn, at 1.7 and 2.6 times the measured."}, "notes": ["BoltzTraP2 interpolated the bands from 732 irreducible k-points. The sums over the Fermi surface are at 300 K, without spin–orbit coupling. The plasma frequency is Drude's, unscreened. All electrons are taken to have one mean free path λ, which isn't calculated. Correlations that make electrons heavier are left out."], "values": {"plasma_frequency_eV": 2.23, "rms_fermi_velocity_1e5_m_per_s": 4.04, "resistivity_times_mean_free_path_1e-16_ohm_m2": 42.1, "lowest_plasma_frequency_eV": 2.11, "highest_plasma_frequency_eV": 2.33, "resistivity_times_mean_free_path_along_best_axis_1e-16_ohm_m2": 39.6, "resistivity_times_mean_free_path_along_worst_axis_1e-16_ohm_m2": 46.5}, "structure": {"cell": {"a": 5.894, "b": 5.893, "c": 5.893, "beta": 90.22}, "sites": [["Ni", "2a", 0, 0, 0], ["Pd", "2d", 0.5, 0, 0.5], ["As", "4e", 0.1103, 0.1246, 0.6243], ["As", "4e", 0.3714, 0.6125, 0.6122]], "relaxed_in": "r²SCAN", "starting_structure": "a calculated one from the Alexandria database"}, "ground_state": {"method": "r²SCAN", "program": "dft", "energy_above_hull_meV_per_atom": 20, "magnetic_order": "none"}, "notes_on_the_results": {"notes": ["The plasma frequency is 2.33 eV at 15° from the normal to the ab plane, 2.24 along b and 2.11 at 15° from a, with a root mean square of 2.23. On their own k-mesh, these sums have 0.20 states per eV and atom at the Fermi level.", "The resistivity times λ is 39.6 × 10⁻¹⁶ Ω m² at 16° from the normal to the ab plane, 40.8 along b and 46.5 at 16° from a, with a harmonic mean of 42.1."]}, "run_times": {"this_property": ["r²SCAN single point with band energies, 5 runs (12 atoms, 250 k-points): from 16 s (bands at 320 k-points) to 36 s (bands at 732 k-points) on 16 vCPUs (AMD EPYC), summing to 1.9 min.", "BoltzTraP2, band interpolation and Boltzmann transport, 3 runs (12 atoms, 6 bands): from 3 s (109 irreducible k-points) to 5 s (732 irreducible k-points) on 4 vCPUs (AMD EPYC), summing to 11 s.", "Together these used 32 vCPU-minutes."]}}